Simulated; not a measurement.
{"material": "amorphous Si₀.₈Tm₀.₂O₁.₉ on In₂AsP", "family": "amorphous insulators on silicon, germanium and other cubic channels", "design": {"channel": "In2AsP", "host": "Si", "guest": "Tm", "share": 0.2, "nitrogen": 0}, "what": "one periodic stack of amorphous Si₀.₈Tm₀.₂O₁.₉ and In₂AsP(001), with two interfaces", "formula": "In48Tm12As20O126P20Si48", "method": "A stack is periodic, with two abrupt interfaces on In₂AsP(001), and has no native oxide, interlayer, hydrogen or fixed charge. Both of the channel's faces end in In. The insulator has just enough extra anions to take the electrons of the faces' cut bonds. The channel is an unstrained, ordered cell of eight atoms, and not a random alloy. The insulator was melted and quenched between the faces by the learned potential PET-MAD, with every mass set to 25 u, under restraints that keep the channel whole, its back bonds free of anions, the anions apart and the film unpolarised. Then r²SCAN relaxed it for up to about eight steps at one k-point, with the channel's inner planes held, and lined up the two sides by the potentials at their atoms. The insulator's edges are medians over 6 cells of the glass alone, which PET-MAD quenched and r²SCAN relaxed. They are from PBE0 with 1/ε∞ of exact exchange, in one snapshot of PET-MAD's zero-point and 300 K vibrations. The channel's edges are HSE06's at r²SCAN's lattice, with the valence edge raised as spin–orbit coupling raises r²SCAN's. The code is our DFT code, but for the channel's lattice and spin–orbit shift and the glass's ε∞, which are VASP's.", "check_against_measurements": {"summary": "This method failed its check, against internal photoemission from one group on 12 channels and photoemission from seven groups on silicon. Between channels, a change in the insulator's conduction edge over the channel's valence edge was 0.68 eV off (root mean square), where 0.5 was allowed and predicting no change gives 0.70. A change of insulator was 0.69 eV off for electrons, against 0.64, and 0.87 for holes, against 0.92. Without silica, both were about twice as far off as predicting no change. Against internal photoemission, the conduction edges of insulators other than silica lay 0.5 eV too low on silicon, on average, and 0.5 eV too high on germanium. Barriers for holes were 0.7 eV too high on average, and Al₂O₃'s and HfO₂'s on silicon 0.9 to 2.3 eV too high. Nine of the alloy channels weren't compared, SiGe among them. The channel's gap, which the barrier for electrons subtracts, is unchecked, as are the density, the permittivity and the bonds.", "properties": {}}, "known_limit": "Where our DFT code holds a lanthanide's 4f shell in the core, it uses pslibrary's PAW files with an added f projector. That projector was set by agreement with VASP, so a repeat in VASP isn't wholly independent.", "caveats": ["The potential feels no long-range field, and it sets where the ions near the interface end up, and so the interface's dipole. Melting eight pairs again in r²SCAN moved their mean barriers by up to 0.7 eV, and the standard errors leave that out.", "A stack has a gap if r²SCAN gives it over 0.3 eV at its one k-point. The others are averaged in, and the mean is unsound if they are the majority.", "The learned potential treated Tm as Lu. DFT has Tm with its 4f shell in the core, so the edges leave out any 4f levels.", "By our own rule, a cell is partly crystallised if its cations' strongest Bragg peak is over half a perfect crystal's. Glassy ones have 0.15 to 0.4 of it, and some lie between.", "The hybrid's gaps of these glasses can miss those of real films by about 2 eV either way. Silica's is 9.9 eV against a measured 8.9 (Afanas'ev and Stesmans, 2000)."], "this_stack": {"electron_barrier_ev": 4.545, "hole_barrier_ev": 3.117, "r2scan_gap_at_one_k_point_ev": 1.358}, "mean_of_all_stacks": {"electron_barrier_ev": 4.36, "hole_barrier_ev": 3.303, "percent_with_a_gap": 100.0}, "partly_crystallised": false, "strongest_bragg_peak_of_the_cations": 0.161, "mean_atom_of_the_channel_faces": {"bonds_to_insulator_anions": 2.5, "bonds_to_insulator_cations": 0.188, "bonds_along_the_face": 0.0, "share_with_under_four_bonds": 0.0}, "largest_force_left_ev_angstrom": 0.123, "quench_ps": 13.8, "structure_from_learned_potential": {"lattice_angstrom": [[12.012, 0.0, 0.0], [0.0, 12.012, 0.0], [0.0, 0.0, 34.542]], "sites_fractional": [["In", 0.0101, 0.0111, 0.4336], ["In", 0.2994, 0.2932, 0.4291], ["In", 0.0407, 0.5198, 0.4346], ["In", 0.2542, 0.7623, 0.4213], ["In", 0.4866, 0.9619, 0.4302], ["In", 0.8178, 0.2705, 0.4305], ["In", 0.4684, 0.4582, 0.4296], ["In", 0.7964, 0.7611, 0.4546], ["P", 0.1427, 0.3834, 0.3884], ["As", 0.3886, 0.1244, 0.3901], ["P", 0.1207, 0.8846, 0.3855], ["As", 0.393, 0.6285, 0.387], ["P", 0.6412, 0.3706, 0.3937], ["As", 0.8949, 0.1274, 0.3812], ["P", 0.6418, 0.8632, 0.3956], ["As", 0.8816, 0.6345, 0.3975], ["In", 0.0206, 0.2651, 0.3449], ["In", 0.2514, 0.0085, 0.3469], ["In", 0.0006, 0.7508, 0.3475], ["In", 0.2558, 0.5106, 0.3457], ["In", 0.516, 0.2551, 0.3481], ["In", 0.7429, 0.9987, 0.3489], ["In", 0.5183, 0.7592, 0.3469], ["In", 0.7493, 0.5067, 0.351], ["P", 0.125, 0.125, 0.3043], ["As", 0.375, 0.375, 0.3043], ["P", 0.125, 0.625, 0.3043], ["As", 0.375, 0.875, 0.3043], ["P", 0.625, 0.125, 0.3043], ["As", 0.875, 0.375, 0.3043], ["P", 0.625, 0.625, 0.3043], ["As", 0.875, 0.875, 0.3043], ["In", 0.004, 0.0, 0.2608], ["In", 0.246, 0.25, 0.2608], ["In", 0.004, 0.5, 0.2608], ["In", 0.246, 0.75, 0.2608], ["In", 0.504, 0.0, 0.2608], ["In", 0.746, 0.25, 0.2608], ["In", 0.504, 0.5, 0.2608], ["In", 0.746, 0.75, 0.2608], ["P", 0.125, 0.375, 0.2173], ["As", 0.375, 0.125, 0.2173], ["P", 0.125, 0.875, 0.2173], ["As", 0.375, 0.625, 0.2173], ["P", 0.625, 0.375, 0.2173], ["As", 0.875, 0.125, 0.2173], ["P", 0.625, 0.875, 0.2173], ["As", 0.875, 0.625, 0.2173], ["In", 0.004, 0.25, 0.1739], ["In", 0.246, 0.0, 0.1739], ["In", 0.004, 0.75, 0.1739], ["In", 0.246, 0.5, 0.1739], ["In", 0.504, 0.25, 0.1739], ["In", 0.746, 0.0, 0.1739], ["In", 0.504, 0.75, 0.1739], ["In", 0.746, 0.5, 0.1739], ["P", 0.125, 0.125, 0.1304], ["As", 0.375, 0.375, 0.1304], ["P", 0.125, 0.625, 0.1304], ["As", 0.375, 0.875, 0.1304], ["P", 0.625, 0.125, 0.1304], ["As", 0.875, 0.375, 0.1304], ["P", 0.625, 0.625, 0.1304], ["As", 0.875, 0.875, 0.1304], ["In", 0.9944, 0.0121, 0.0888], ["In", 0.2411, 0.2535, 0.0866], ["In", 0.0025, 0.4965, 0.0857], ["In", 0.2483, 0.7491, 0.0903], ["In", 0.4986, 0.0059, 0.0863], ["In", 0.7338, 0.2615, 0.085], ["In", 0.5058, 0.4993, 0.0868], ["In", 0.7517, 0.7408, 0.0891], ["P", 0.1125, 0.3666, 0.0389], ["As", 0.3704, 0.1374, 0.0401], ["P", 0.1232, 0.8787, 0.0539], ["As", 0.3684, 0.6238, 0.0472], ["P", 0.6243, 0.3919, 0.0397], ["As", 0.8629, 0.1302, 0.0431], ["P", 0.6284, 0.8675, 0.0495], ["As", 0.8532, 0.6014, 0.0403], ["In", 0.9598, 0.2631, 0.9924], ["In", 0.2145, 0.0136, 0.0073], ["In", 0.9917, 0.7483, 0.0199], ["In", 0.2439, 0.4967, 0.0026], ["In", 0.4929, 0.2794, 0.9945], ["In", 0.7508, 0.9749, 0.005], ["In", 0.5172, 0.734, 0.0086], ["In", 0.737, 0.5127, 0.9773], ["O", 0.1941, 0.3738, 0.8122], ["Si", 0.3858, 0.1211, 0.7624], ["Tm", 0.3307, 0.9636, 0.8432], ["Tm", 0.9215, 0.3739, 0.5098], ["Si", 0.5809, 0.0805, 0.5083], ["O", 0.8558, 0.5307, 0.5299], ["O", 0.6695, 0.589, 0.858], ["Si", 0.3496, 0.3094, 0.6365], ["Tm", 0.8169, 0.887, 0.7024], ["O", 0.4322, 0.4619, 0.5501], ["O", 0.1104, 0.8912, 0.7828], ["Si", 0.1652, 0.7325, 0.9585], ["Si", 0.9544, 0.6162, 0.5228], ["Si", 0.5861, 0.0742, 0.8148], ["O", 0.3543, 0.8222, 0.7899], ["O", 0.1082, 0.9636, 0.4816], ["Si", 0.2414, 0.5689, 0.7498], ["O", 0.3752, 0.0424, 0.7249], ["O", 0.0791, 0.0273, 0.9714], ["O", 0.687, 0.327, 0.7454], ["O", 0.5787, 0.0269, 0.629], ["O", 0.8737, 0.9878, 0.5252], ["Si", 0.2003, 0.2155, 0.5808], ["O", 0.0658, 0.2768, 0.5089], ["O", 0.9041, 0.647, 0.7844], ["Si", 0.8385, 0.6675, 0.7438], ["Si", 0.0433, 0.9741, 0.7524], ["Tm", 0.6701, 0.152, 0.7384], ["Si", 0.1593, 0.5337, 0.9076], ["O", 0.4644, 0.3015, 0.6097], ["O", 0.5197, 0.6783, 0.8096], ["O", 0.0765, 0.2613, 0.5891], ["O", 0.7731, 0.55, 0.7344], ["Tm", 0.5168, 0.2973, 0.8878], ["Tm", 0.0061, 0.8766, 0.5247], ["O", 0.9348, 0.8662, 0.5857], ["O", 0.8935, 0.131, 0.4669], ["Si", 0.4827, 0.5237, 0.9487], ["Tm", 0.8006, 0.8925, 0.8009], ["O", 0.1088, 0.929, 0.7142], ["O", 0.8036, 0.4362, 0.882], ["Si", 0.7281, 0.7286, 0.6214], ["O", 0.5189, 0.1266, 0.7768], ["Si", 0.2351, 0.9635, 0.579], ["O", 0.6873, 0.7463, 0.5775], ["O", 0.0268, 0.289, 0.9376], ["Si", 0.6418, 0.3208, 0.5075], ["O", 0.9089, 0.8912, 0.9935], ["O", 0.2347, 0.2094, 0.9466], ["Si", 0.7804, 0.567, 0.8845], ["Si", 0.9756, 0.743, 0.6025], ["Si", 0.4162, 0.7182, 0.8922], ["O", 0.9127, 0.9432, 0.6553], ["Tm", 0.2389, 0.5689, 0.5015], ["O", 0.3463, 0.6975, 0.8532], ["O", 0.5118, 0.9893, 0.8371], ["O", 0.1193, 0.5182, 0.7622], ["O", 0.6505, 0.9783, 0.7013], ["O", 0.5699, 0.4235, 0.4894], ["O", 0.4741, 0.0245, 0.4879], ["O", 0.859, 0.925, 0.4533], ["O", 0.6902, 0.0466, 0.483], ["Si", 0.0688, 0.2268, 0.7429], ["O", 0.6922, 0.2483, 0.9056], ["Si", 0.3765, 0.7872, 0.5578], ["O", 0.2753, 0.8265, 0.6788], ["Si", 0.2537, 0.3791, 0.854], ["O", 0.6915, 0.835, 0.6493], ["Si", 0.8069, 0.0213, 0.9218], ["O", 0.3328, 0.0994, 0.8839], ["O", 0.3659, 0.8415, 0.9056], ["Si", 0.3863, 0.7017, 0.8078], ["O", 0.0765, 0.1038, 0.7616], ["Si", 0.1571, 0.3065, 0.929], ["Si", 0.5022, 0.5187, 0.5147], ["O", 0.0687, 0.7075, 0.8288], ["O", 0.4741, 0.8751, 0.6628], ["O", 0.3331, 0.9188, 0.5477], ["O", 0.6631, 0.3557, 0.5519], ["O", 0.0045, 0.6809, 0.5612], ["O", 0.1345, 0.6475, 0.9933], ["O", 0.7689, 0.9972, 0.598], ["Si", 0.7458, 0.1824, 0.8664], ["Si", 0.196, 0.2868, 0.5042], ["Si", 0.3065, 0.3293, 0.7243], ["O", 0.8451, 0.3777, 0.6966], ["Tm", 0.2791, 0.0076, 0.4926], ["O", 0.9254, 0.3956, 0.449], ["Si", 0.9633, 0.6238, 0.8256], ["O", 0.7162, 0.9615, 0.9479], ["Si", 0.7344, 0.426, 0.7187], ["O", 0.7885, 0.1587, 0.6956], ["Si", 0.6589, 0.0708, 0.5952], ["O", 0.9222, 0.7184, 0.71], ["Si", 0.6486, 0.4952, 0.6417], ["O", 0.6424, 0.1978, 0.9789], ["Tm", 0.9526, 0.3657, 0.8771], ["O", 0.8655, 0.2843, 0.5696], ["O", 0.4017, 0.4455, 0.9763], ["O", 0.6978, 0.7968, 0.8323], ["O", 0.9271, 0.961, 0.9203], ["O", 0.9643, 0.0833, 0.5958], ["O", 0.1977, 0.4351, 0.9422], ["O", 0.3759, 0.2557, 0.7546], ["O", 0.5989, 0.0537, 0.5536], ["O", 0.0524, 0.5347, 0.5041], ["O", 0.1745, 0.6337, 0.4502], ["Si", 0.7383, 0.238, 0.9508], ["O", 0.76, 0.7772, 0.7502], ["O", 0.8575, 0.2331, 0.8513], ["Si", 0.3684, 0.8842, 0.9498], ["O", 0.322, 0.602, 0.7856], ["O", 0.4807, 0.8593, 0.9712], ["Si", 0.4428, 0.4321, 0.5956], ["O", 0.8595, 0.7028, 0.6218], ["O", 0.2106, 0.6758, 0.7249], ["O", 0.7597, 0.3039, 0.4876], ["O", 0.7032, 0.0473, 0.7916], ["O", 0.3705, 0.7766, 0.6051], ["O", 0.3017, 0.6973, 0.5364], ["O", 0.6244, 0.1863, 0.8425], ["O", 0.6383, 0.4481, 0.6849], ["Si", 0.9954, 0.9291, 0.9589], ["O", 0.2383, 0.3966, 0.4809], ["O", 0.9097, 0.9587, 0.7495], ["O", 0.2638, 0.8197, 0.971], ["O", 0.6898, 0.1997, 0.6031], ["O", 0.8359, 0.143, 0.9445], ["O", 0.2516, 0.1839, 0.4784], ["O", 0.3071, 0.0635, 0.7941], ["Si", 0.083, 0.424, 0.7921], ["O", 0.6817, 0.6237, 0.6447], ["O", 0.0325, 0.5095, 0.9022], ["O", 0.0011, 0.485, 0.824], ["O", 0.5029, 0.7944, 0.5421], ["O", 0.8092, 0.3462, 0.9665], ["O", 0.1632, 0.3064, 0.8816], ["O", 0.057, 0.809, 0.9512], ["O", 0.3222, 0.4352, 0.6183], ["O", 0.6851, 0.7787, 0.4989], ["O", 0.5493, 0.4363, 0.9223], ["Si", 0.0737, 0.848, 0.8282], ["O", 0.2908, 0.9663, 0.6213], ["O", 0.1829, 0.2785, 0.7266], ["O", 0.133, 0.8908, 0.5666], ["O", 0.5622, 0.214, 0.5037], ["O", 0.9332, 0.7253, 0.4947], ["O", 0.3354, 0.8924, 0.4498], ["O", 0.4117, 0.6204, 0.9254], ["O", 0.1951, 0.6576, 0.9215], ["O", 0.5428, 0.7439, 0.8822], ["Tm", 0.2821, 0.8987, 0.7387], ["Si", 0.6221, 0.7333, 0.5363], ["O", 0.7365, 0.4161, 0.6181], ["O", 0.2133, 0.0902, 0.5626], ["O", 0.2395, 0.504, 0.8715], ["O", 0.9942, 0.2176, 0.705], ["O", 0.8792, 0.6356, 0.8612], ["O", 0.3312, 0.0162, 0.9541], ["Si", 0.8783, 0.2512, 0.6853], ["O", 0.9479, 0.8904, 0.831], ["O", 0.2629, 0.217, 0.6218], ["O", 0.1711, 0.894, 0.8546], ["Si", 0.8247, 0.0261, 0.4849], ["O", 0.3047, 0.4626, 0.7294], ["Si", 0.7393, 0.3154, 0.5878], ["O", 0.5932, 0.6017, 0.5313], ["Si", 0.337, 0.1341, 0.9276], ["Si", 0.6119, 0.7043, 0.8438], ["Si", 0.9547, 0.2162, 0.599], ["O", 0.3777, 0.3376, 0.8563], ["Si", 0.8956, 0.9746, 0.6112], ["O", 0.0743, 0.7354, 0.6319], ["Si", 0.5952, 0.9316, 0.662], ["O", 0.2547, 0.2922, 0.5474], ["O", 0.5359, 0.5061, 0.616], ["Tm", 0.0947, 0.7617, 0.6902], ["O", 0.4172, 0.5596, 0.4815], ["O", 0.0189, 0.3176, 0.7738], ["Si", 0.3516, 0.8589, 0.6429], ["O", 0.4454, 0.2118, 0.9369], ["O", 0.7733, 0.604, 0.9296], ["O", 0.3621, 0.3055, 0.682], ["O", 0.7624, 0.0516, 0.8788], ["O", 0.9057, 0.2547, 0.6393], ["O", 0.5725, 0.5935, 0.976]]}, "structure_after_r2scan": {"lattice_angstrom": [[12.012, 0.0, 0.0], [0.0, 12.012, 0.0], [0.0, 0.0, 34.542]], "sites_fractional": [["In", 0.0047, 0.004, 0.4377], ["In", 0.269, 0.2621, 0.4243], ["In", 0.0291, 0.5149, 0.4381], ["In", 0.2419, 0.7558, 0.4236], ["In", 0.4825, 0.9503, 0.4334], ["In", 0.8143, 0.2621, 0.4346], ["In", 0.4955, 0.495, 0.4297], ["In", 0.7915, 0.7544, 0.4556], ["P", 0.1299, 0.3808, 0.3892], ["As", 0.3942, 0.1186, 0.3904], ["P", 0.1159, 0.883, 0.3872], ["As", 0.3824, 0.6293, 0.3862], ["P", 0.6371, 0.3695, 0.3958], ["As", 0.8901, 0.1215, 0.3847], ["P", 0.6376, 0.8589, 0.3966], ["As", 0.8792, 0.6317, 0.3982], ["In", 0.0115, 0.2563, 0.3452], ["In", 0.248, 0.0045, 0.3474], ["In", 0.9985, 0.7485, 0.348], ["In", 0.2491, 0.5027, 0.3457], ["In", 0.514, 0.2564, 0.3476], ["In", 0.7406, 0.9958, 0.3495], ["In", 0.5161, 0.7577, 0.3467], ["In", 0.7494, 0.5055, 0.351], ["P", 0.125, 0.125, 0.3043], ["As", 0.375, 0.375, 0.3043], ["P", 0.125, 0.625, 0.3043], ["As", 0.375, 0.875, 0.3043], ["P", 0.625, 0.125, 0.3043], ["As", 0.875, 0.375, 0.3043], ["P", 0.625, 0.625, 0.3043], ["As", 0.875, 0.875, 0.3043], ["In", 0.004, 0.0, 0.2608], ["In", 0.246, 0.25, 0.2608], ["In", 0.004, 0.5, 0.2608], ["In", 0.246, 0.75, 0.2608], ["In", 0.504, 0.0, 0.2608], ["In", 0.746, 0.25, 0.2608], ["In", 0.504, 0.5, 0.2608], ["In", 0.746, 0.75, 0.2608], ["P", 0.125, 0.375, 0.2173], ["As", 0.375, 0.125, 0.2173], ["P", 0.125, 0.875, 0.2173], ["As", 0.375, 0.625, 0.2173], ["P", 0.625, 0.375, 0.2173], ["As", 0.875, 0.125, 0.2173], ["P", 0.625, 0.875, 0.2173], ["As", 0.875, 0.625, 0.2173], ["In", 0.004, 0.25, 0.1739], ["In", 0.246, 0.0, 0.1739], ["In", 0.004, 0.75, 0.1739], ["In", 0.246, 0.5, 0.1739], ["In", 0.504, 0.25, 0.1739], ["In", 0.746, 0.0, 0.1739], ["In", 0.504, 0.75, 0.1739], ["In", 0.746, 0.5, 0.1739], ["P", 0.125, 0.125, 0.1304], ["As", 0.375, 0.375, 0.1304], ["P", 0.125, 0.625, 0.1304], ["As", 0.375, 0.875, 0.1304], ["P", 0.625, 0.125, 0.1304], ["As", 0.875, 0.375, 0.1304], ["P", 0.625, 0.625, 0.1304], ["As", 0.875, 0.875, 0.1304], ["In", 0.9978, 0.0078, 0.0885], ["In", 0.2434, 0.25, 0.086], ["In", 0.0026, 0.4959, 0.0852], ["In", 0.251, 0.7458, 0.09], ["In", 0.4993, 0.0038, 0.0861], ["In", 0.7384, 0.2569, 0.0846], ["In", 0.5088, 0.4962, 0.086], ["In", 0.7541, 0.7384, 0.0885], ["P", 0.1106, 0.3598, 0.0396], ["As", 0.3699, 0.1297, 0.0391], ["P", 0.124, 0.8726, 0.0532], ["As", 0.3681, 0.6174, 0.0469], ["P", 0.6261, 0.3829, 0.0389], ["As", 0.8635, 0.1216, 0.0431], ["P", 0.6278, 0.8647, 0.0497], ["As", 0.851, 0.5957, 0.0398], ["In", 0.9629, 0.2508, 0.9931], ["In", 0.215, 0.0053, 0.0056], ["In", 0.9903, 0.7427, 0.0196], ["In", 0.2439, 0.4863, 0.0032], ["In", 0.4956, 0.2654, 0.9937], ["In", 0.7463, 0.9725, 0.0035], ["In", 0.52, 0.726, 0.0098], ["In", 0.7327, 0.4933, 0.9772], ["O", 0.1979, 0.356, 0.8125], ["Si", 0.3804, 0.098, 0.7605], ["Tm", 0.3308, 0.9431, 0.8432], ["Tm", 0.9195, 0.3582, 0.5134], ["Si", 0.5736, 0.0702, 0.5109], ["O", 0.8534, 0.5146, 0.5326], ["O", 0.6712, 0.5685, 0.8594], ["Si", 0.3227, 0.2953, 0.6345], ["Tm", 0.8101, 0.865, 0.7048], ["O", 0.4158, 0.4542, 0.55], ["O", 0.1067, 0.874, 0.7845], ["Si", 0.1633, 0.7184, 0.9593], ["Si", 0.9482, 0.6036, 0.5248], ["Si", 0.5814, 0.0625, 0.8131], ["O", 0.3538, 0.7988, 0.7922], ["O", 0.1012, 0.947, 0.4849], ["Si", 0.2426, 0.5486, 0.7514], ["O", 0.3755, 0.016, 0.7239], ["O", 0.079, 0.0162, 0.9699], ["O", 0.6843, 0.3142, 0.7459], ["O", 0.5662, 0.0125, 0.6318], ["O", 0.8678, 0.977, 0.529], ["Si", 0.1822, 0.2023, 0.5769], ["O", 0.0726, 0.2837, 0.4992], ["O", 0.904, 0.6219, 0.7858], ["Si", 0.8341, 0.6503, 0.7469], ["Si", 0.04, 0.9556, 0.7534], ["Tm", 0.6683, 0.1397, 0.7358], ["Si", 0.1547, 0.5179, 0.9087], ["O", 0.4332, 0.2806, 0.606], ["O", 0.5226, 0.6586, 0.8113], ["O", 0.0547, 0.2463, 0.5775], ["O", 0.7613, 0.5388, 0.7369], ["Tm", 0.5218, 0.2891, 0.8878], ["Tm", 0.9971, 0.8613, 0.5286], ["O", 0.923, 0.8555, 0.5897], ["O", 0.8883, 0.1245, 0.4723], ["Si", 0.4833, 0.5102, 0.9517], ["Tm", 0.7984, 0.8808, 0.804], ["O", 0.1037, 0.9059, 0.7157], ["O", 0.8038, 0.4175, 0.8848], ["Si", 0.7147, 0.7166, 0.6219], ["O", 0.5131, 0.1161, 0.7754], ["Si", 0.2281, 0.9504, 0.5812], ["O", 0.6805, 0.743, 0.5777], ["O", 0.0298, 0.2706, 0.9384], ["Si", 0.6324, 0.3095, 0.5094], ["O", 0.9074, 0.8886, 0.9946], ["O", 0.2388, 0.1948, 0.9468], ["Si", 0.7821, 0.5488, 0.8861], ["Si", 0.9612, 0.7303, 0.6052], ["Si", 0.4175, 0.6985, 0.8933], ["O", 0.8996, 0.933, 0.6586], ["Tm", 0.2379, 0.5517, 0.5023], ["O", 0.3488, 0.673, 0.8546], ["O", 0.5111, 0.9748, 0.8356], ["O", 0.1191, 0.5011, 0.764], ["O", 0.6457, 0.9632, 0.7031], ["O", 0.5621, 0.4133, 0.491], ["O", 0.4679, 0.0114, 0.4907], ["O", 0.8544, 0.9181, 0.4569], ["O", 0.685, 0.0352, 0.4871], ["Si", 0.0553, 0.2089, 0.744], ["O", 0.6919, 0.2272, 0.9062], ["Si", 0.3684, 0.7727, 0.5588], ["O", 0.2659, 0.8066, 0.6784], ["Si", 0.2531, 0.3664, 0.8548], ["O", 0.6822, 0.8212, 0.6509], ["Si", 0.805, 0.0001, 0.9207], ["O", 0.3323, 0.0838, 0.8831], ["O", 0.368, 0.8232, 0.9056], ["Si", 0.3885, 0.6784, 0.8092], ["O", 0.0759, 0.0855, 0.7614], ["Si", 0.1596, 0.2911, 0.9293], ["Si", 0.4972, 0.5084, 0.517], ["O", 0.0687, 0.6891, 0.8296], ["O", 0.4667, 0.8568, 0.6653], ["O", 0.3234, 0.9029, 0.5495], ["O", 0.6446, 0.3428, 0.5544], ["O", 0.9906, 0.6742, 0.5629], ["O", 0.1364, 0.6357, 0.995], ["O", 0.7575, 0.9905, 0.6006], ["Si", 0.7429, 0.1634, 0.8661], ["Si", 0.203, 0.2761, 0.5004], ["Si", 0.2886, 0.3075, 0.7221], ["O", 0.8385, 0.3763, 0.6964], ["Tm", 0.2725, 0.9914, 0.4949], ["O", 0.9117, 0.3943, 0.4528], ["Si", 0.9643, 0.6044, 0.8269], ["O", 0.7136, 0.9413, 0.9469], ["Si", 0.7262, 0.4166, 0.7195], ["O", 0.7624, 0.1675, 0.686], ["Si", 0.6455, 0.0613, 0.5986], ["O", 0.9161, 0.7003, 0.7124], ["Si", 0.6337, 0.4811, 0.6427], ["O", 0.6452, 0.1764, 0.9802], ["Tm", 0.9527, 0.3458, 0.8781], ["O", 0.8466, 0.2692, 0.5728], ["O", 0.4019, 0.4318, 0.9789], ["O", 0.7001, 0.7789, 0.8357], ["O", 0.9258, 0.9412, 0.9196], ["O", 0.9528, 0.0744, 0.6009], ["O", 0.1989, 0.4199, 0.9427], ["O", 0.3544, 0.2297, 0.7522], ["O", 0.5866, 0.0471, 0.5566], ["O", 0.0515, 0.5259, 0.5073], ["O", 0.1717, 0.6212, 0.4519], ["Si", 0.7398, 0.217, 0.9511], ["O", 0.7586, 0.7612, 0.7549], ["O", 0.8543, 0.2155, 0.8515], ["Si", 0.3678, 0.8697, 0.9494], ["O", 0.3271, 0.5766, 0.7868], ["O", 0.4783, 0.8486, 0.9723], ["Si", 0.4235, 0.415, 0.5952], ["O", 0.8452, 0.6874, 0.624], ["O", 0.214, 0.6603, 0.7285], ["O", 0.7527, 0.2943, 0.4914], ["O", 0.6987, 0.0349, 0.7906], ["O", 0.3652, 0.7615, 0.606], ["O", 0.2932, 0.6827, 0.5373], ["O", 0.6216, 0.1713, 0.8423], ["O", 0.628, 0.4397, 0.6867], ["Si", 0.9935, 0.9179, 0.959], ["O", 0.2648, 0.3771, 0.4765], ["O", 0.9058, 0.9422, 0.7513], ["O", 0.2619, 0.8069, 0.9703], ["O", 0.671, 0.1908, 0.6074], ["O", 0.8349, 0.1204, 0.9443], ["O", 0.2455, 0.1641, 0.4767], ["O", 0.3051, 0.0361, 0.7922], ["Si", 0.0845, 0.4058, 0.7937], ["O", 0.6581, 0.6119, 0.642], ["O", 0.0283, 0.4899, 0.9052], ["O", 0.0046, 0.4666, 0.8264], ["O", 0.4936, 0.7796, 0.542], ["O", 0.8095, 0.3255, 0.967], ["O", 0.1649, 0.2906, 0.8821], ["O", 0.0525, 0.7942, 0.9546], ["O", 0.3037, 0.4248, 0.6183], ["O", 0.6747, 0.7596, 0.4987], ["O", 0.5559, 0.42, 0.9279], ["Si", 0.0728, 0.8293, 0.8297], ["O", 0.2884, 0.9537, 0.6228], ["O", 0.1608, 0.2645, 0.7222], ["O", 0.1238, 0.8784, 0.571], ["O", 0.5538, 0.2028, 0.5039], ["O", 0.9255, 0.7099, 0.4956], ["O", 0.3313, 0.8804, 0.4514], ["O", 0.4101, 0.6028, 0.9273], ["O", 0.1898, 0.6425, 0.9223], ["O", 0.5447, 0.7225, 0.8842], ["Tm", 0.2787, 0.8736, 0.7406], ["Si", 0.6141, 0.7206, 0.5375], ["O", 0.7258, 0.4042, 0.6202], ["O", 0.2075, 0.0755, 0.5622], ["O", 0.2315, 0.4906, 0.8716], ["O", 0.9578, 0.1959, 0.7132], ["O", 0.881, 0.6159, 0.8627], ["O", 0.3329, 0.0026, 0.9532], ["Si", 0.8668, 0.2491, 0.6844], ["O", 0.9471, 0.8712, 0.8338], ["O", 0.2252, 0.2128, 0.6207], ["O", 0.1709, 0.8737, 0.8562], ["Si", 0.82, 0.0178, 0.4889], ["O", 0.2971, 0.4403, 0.7292], ["Si", 0.7214, 0.3034, 0.5901], ["O", 0.5878, 0.5869, 0.5362], ["Si", 0.3397, 0.1198, 0.9265], ["Si", 0.6143, 0.6848, 0.8455], ["Si", 0.9438, 0.2072, 0.6002], ["O", 0.3786, 0.3304, 0.8589], ["Si", 0.8828, 0.9648, 0.6146], ["O", 0.0605, 0.7159, 0.634], ["Si", 0.5864, 0.9168, 0.6643], ["O", 0.2472, 0.2778, 0.5453], ["O", 0.5202, 0.4776, 0.6176], ["Tm", 0.092, 0.7383, 0.692], ["O", 0.4214, 0.5594, 0.4823], ["O", 0.0182, 0.299, 0.7773], ["Si", 0.3456, 0.843, 0.6441], ["O", 0.4488, 0.1973, 0.9357], ["O", 0.7738, 0.588, 0.931], ["O", 0.3429, 0.2848, 0.6797], ["O", 0.7605, 0.0322, 0.8777], ["O", 0.9271, 0.2588, 0.6421], ["O", 0.5714, 0.5827, 0.9784]]}, "definitions": "The barrier for holes is the channel's valence edge less the insulator's, and that for electrons is the insulator's conduction edge less the channel's. By our own rule, the glass's valence edge passes over one filled level for every 20 anions, which in oxides usually puts it 0.2 to 0.7 eV under the highest, and with nitrogen can put it further. Its conduction edge passes over up to as many empty levels that are spread over fewer than ten atoms.", "run_times": ["r²SCAN and HSE06 on the channel's crystal in our DFT code (8 atoms): 118 s on 16 vCPUs (AMD EPYC).", "melt, quench and vibrations of the glass with PET-MAD, 6 runs (116 atoms): 1,670 to 2,416 s each on 4 vCPUs (AMD EPYC, Intel Xeon).", "r²SCAN relaxation of the glass in our DFT code, 6 runs (116 atoms): 146 to 759 s each on 16 vCPUs (AMD EPYC, Intel Xeon).", "levels of the glass in our DFT code, once with HSE06 and twice with dielectric-dependent PBE0, 6 runs (116 atoms): 254 to 1,258 s each on 16 vCPUs (AMD EPYC, Intel Xeon).", "melt and quench of the insulator on the channel with PET-MAD, 10 runs (274 atoms): 614 to 1,724 s each on 16 vCPUs (AMD EPYC, Intel Xeon).", "r²SCAN relaxation of the stack in our DFT code, 10 runs (274 atoms): 317 to 895 s each on 16 vCPUs (AMD EPYC, Intel Xeon)."]}